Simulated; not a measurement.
{"material": "amorphous Ge₂₁S₆₅Te₁₄", "nominal_atomic_percent": {"Ge": 21.0, "S": 65.0, "Te": 14.0}, "how_its_cells_were_made": "A learned potential (a NEP) cooled 6 melts of about 100 atoms (starting temperature 1200 K) at 0.7 K/ps, under 0.3 GPa, and another, PET-MAD, annealed them. VASP, in r²SCAN+rVV10 without spin, then relaxed each glass's atoms and volume at 0 K. The melts were cooled under a load, which was chosen to bring six trial glasses near their measured densities. So fast a quench leaves more disorder than a real glass has, and the composition may really crystallise or unmix.", "cells": 6, "density": {"method": "The volume that VASP's r²SCAN+rVV10 gave after the learned potential's quench.", "known_error": "It was about 4% under the measured density in 32 chalcogenide glasses and films.", "g_per_cm3": 3.08}, "thermal_conductivity": {"method": "Calculated by the harmonic theory of Allen and Feldman, in r²SCAN+rVV10 without spin, by our plane-wave PAW DFT code. That relaxed each cell's atoms again at its volume, to 0.003 eV/Å, and found its force constants by perturbation theory, at 300 eV and Γ. They were interpolated to 4×4×4 wavevectors, with the long-ranged forces of the Born charges. A mode's diffusivity sums its couplings to the others by the heat flux, and we gave that sum's delta function a Gaussian's standard deviation of 0.54 to 0.56 meV, which is four spacings of the lower half of the modes. The modes have Bose–Einstein statistics, and the structure is frozen at every temperature. Anharmonicity, the long free paths of sound waves, any electrons' heat and a film's interfaces are left out.", "known_error": "It usually reads low, and it failed its check on changes. For about 35 chalcogenide glasses and films at room temperature, it gave a median of about 0.75 of the measured value, and 0.6 to 1.15 for eight in ten. Most bulk selenides read about 0.7, as did Ge₂Sb₂Te₅, the best-measured film, while one laboratory's films and two Te-rich glasses mostly read high. It followed the changes among bulk Ge–Ga–Se glasses, but among like tellurides it did worse than assuming none. Other temperatures are unchecked, and many such glasses soften or crystallise below 600 K.", "numerical_tests": "In tests on about ten chalcogenide cells, another k-point moved the value at 300 K by up to 4%, and the recommended 500 eV by about 1% at most. Leaving out the Born charges' forces lowered it by 2 to 6%. VASP's force constants, with our own sum, gave 7% more in one cell. Twice the atoms moved GeSe₂'s by −1 ± 3%.", "cautions": ["Some of these results are doubtful; see the notes after them."], "at_300_k_w_per_m_k": 0.159, "its_standard_error_over_the_cells": 0.005, "by_cell_at_300_k_w_per_m_k": {"1": 0.166, "2": 0.174, "3": 0.17, "4": 0.146, "5": 0.15, "6": 0.149}, "thermal_diffusivity_at_300_k_mm2_per_s": 0.125, "by_temperature_w_per_m_k": {"100 K": 0.132, "150 K": 0.146, "200 K": 0.153, "250 K": 0.157, "300 K": 0.159, "400 K": 0.162, "500 K": 0.163, "600 K": 0.164}, "notes_on_the_results": {"cautions": ["In cell 5, some interpolated modes away from Γ are imaginary, and are left out."]}}, "minimum_thermal_conductivity": {"method": "Cahill and Pohl's formula, for comparison, with the speeds of sound from Voigt's averages of VASP's r²SCAN+rVV10 elastic constants. For those a learned potential proposed how the ions follow a strain.", "known_error": "It reads high. For about 35 chalcogenides, the value at 300 K was a median 1.3 times the measured one, and 1.1 to 2.1 for eight in ten. Such cells' Young's moduli average about 14% under the measured ones, so the speeds are probably a little low.", "longitudinal_and_transverse_speeds_km_per_s": [2.39, 1.35], "at_300_k_w_per_m_k": 0.3, "at_high_temperature_w_per_m_k": 0.3}, "thermodynamics": {"method": "Our harmonic sums over the same r²SCAN+rVV10 modes of our DFT code, at constant volume.", "known_error": "They weren't checked against measurements. They leave out anharmonicity, expansion, the glass transition and the configurational entropy.", "heat_capacity_j_per_g_k": {"100 K": 0.253, "150 K": 0.324, "200 K": 0.368, "250 K": 0.395, "300 K": 0.413, "400 K": 0.433, "500 K": 0.443, "600 K": 0.448}, "vibrational_entropy_at_300_k_j_per_k_and_mole_of_atoms": 33.8, "zero_point_energy_mev_per_atom": 39.1}, "vibrations": {"method": "Our sums over the same harmonic r²SCAN+rVV10 modes and Allen–Feldman diffusivities of our DFT code, with the cells pooled. A participation ratio is 1 where all atoms share a mode's energy equally.", "known_error": "They weren't checked against measurements. In four cells of various glasses, VASP's wavenumbers agreed within about 5 cm⁻¹ (root mean square). So small a cell describes the lowest band poorly, and overstates a localised mode's participation ratio.", "columns": ["per cent of the modes", "their mean diffusivity in mm²/s", "per cent of the conductivity at 300 K", "their mean participation ratio at Γ", "per cent of the infrared intensity at Γ, by the Born charges of every cell"], "by_wavenumber_per_cm": {"0 to 50": [12.0, 0.337, 36.1, 0.32, 0.7], "50 to 100": [16.8, 0.196, 29.1, 0.4, 2.3], "100 to 150": [16.3, 0.12, 17.0, 0.36, 4.6], "150 to 200": [12.7, 0.069, 7.5, 0.24, 7.8], "200 to 250": [4.1, 0.021, 0.7, 0.11, 3.4], "250 to 300": [1.8, 0.006, 0.1, 0.03, 3.6], "300 to 350": [11.0, 0.03, 2.4, 0.11, 23.0], "350 to 400": [14.0, 0.055, 5.3, 0.2, 39.9], "400 to 450": [7.9, 0.036, 1.8, 0.14, 13.7], "450 to 500": [2.7, 0.001, 0.0, 0.03, 0.8], "500 to 550": [0.6, 0.002, 0.0, 0.02, 0.3]}}, "dielectric_response": {"method": "Perturbation theory in r²SCAN+rVV10 by our DFT code, on one shifted k-point, with the ions' part from the harmonic modes at Γ. One soft mode can dominate that part in a cell, so these are medians over every cell.", "known_error": "These weren't checked against measurements, and defect levels in a quenched cell's gap can inflate them. In 99 chalcogenide cells the electronic constant was a median 6% above that of a method in VASP, and the static one 9%. In cells 2 and 4, the program warned that the k-points may be too few for this response.", "electronic_dielectric_constant": 5.55, "static_dielectric_constant": 8.27, "mean_born_charges_e": {"Ge": 2.56, "S": -1.0, "Te": 0.83}}, "run_times": ["r²SCAN+rVV10 relaxation, perturbation theory with a field and Allen–Feldman sums in our DFT code, 6 runs (100 atoms): 579 to 700 s each on 16 vCPUs (AMD EPYC)."]}